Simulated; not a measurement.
{"formula": "Cs6PoCl4", "space_group": "Cmcm", "property": "electric field gradients and quadrupole couplings", "method": {"name": "r²SCAN+rVV10", "program": "dft", "known_error": "In our tests on 74 crystals, 83 quadrupole couplings of various elements lay typically 10% from the measured ones, and within 25% four times in five, though small ones can be far off."}, "notes": ["The gradients are for atoms at rest. Vzz is the tensor's principal value of largest size. A coupling is the size of eQVzz/h, for the isotope's tabulated quadrupole moment Q (Stone, IAEA, INDC(NDS)-0833, 2021). A site's number counts its element's sites in the structure's order.", "Spin–orbit coupling is left out, which can move the gradients at and beside Po. In our tests it moved some heavy elements' by next to nothing, and Bi's in Bi₂Se₃ by over half.", "We haven't compared a gradient at Po with measurement, so the known error doesn't cover it.", "The remaining notes are on the crystal's structure and ground state.", "Nearly all the compounds of Po from which the hull is built are copies of like elements' compounds, so a missing competing phase is likelier than usual.", "Without spin–orbit coupling, the gap in r²SCAN+rVV10 of a compound of Pb, Bi or Po can be far wider than the real one, as it is in PbTe and Bi₂Te₃.", "With spin–orbit coupling a gap in r²SCAN+rVV10 is usually too narrow, so it needn't be nearer the real one than the gap without."], "caution": "The crystal's structure or ground state is in some doubt; see the notes after the results.", "values": {"sites": {"Cs1": {"Vzz_1e21_V_per_m2": 5.21, "asymmetry": 0.04, "isotope": "133Cs", "quadrupole_coupling_size_MHz": 0.432, "highest_NQR_line_MHz": 0.093}, "Cs2": {"Vzz_1e21_V_per_m2": 6.6, "asymmetry": 0.79, "isotope": "133Cs", "quadrupole_coupling_size_MHz": 0.547, "highest_NQR_line_MHz": 0.109}, "Cs3": {"Vzz_1e21_V_per_m2": 5.93, "asymmetry": 0.66, "isotope": "133Cs", "quadrupole_coupling_size_MHz": 0.492, "highest_NQR_line_MHz": 0.1}, "Cs4": {"Vzz_1e21_V_per_m2": 10.7, "asymmetry": 0.05, "isotope": "133Cs", "quadrupole_coupling_size_MHz": 0.885, "highest_NQR_line_MHz": 0.19}, "Po": {"Vzz_1e21_V_per_m2": -21.4, "asymmetry": 0.1}, "Cl1": {"Vzz_1e21_V_per_m2": 0.79, "asymmetry": 0.58, "Vzz_axis": "along a", "isotope": "35Cl", "quadrupole_coupling_size_MHz": 1.57, "highest_NQR_line_MHz": 0.827}, "Cl2": {"Vzz_1e21_V_per_m2": -0.61, "asymmetry": 0.08, "Vzz_axis": "along b", "isotope": "35Cl", "quadrupole_coupling_size_MHz": 1.21, "highest_NQR_line_MHz": 0.604}}}, "structure": {"cell": {"a": 5.26, "b": 14.621, "c": 25.582}, "sites": [["Cs", "4a", 0, 0, 0], ["Cs", "4c", 0, 0.1454, 0.25], ["Cs", "8f", 0, 0.2689, 0.5887], ["Cs", "8f", 0, 0.4451, 0.1601], ["Po", "4c", 0, 0.8311, 0.25], ["Cl", "8f", 0, 0.0882, 0.1222], ["Cl", "8f", 0, 0.3581, 0.0372]], "relaxed_in": "r²SCAN+rVV10", "starting_structure": "a guess, made by putting other elements into another crystal's structure, with its cell estimated from like compounds, by learned potentials and a fit to DFT's volumes"}, "ground_state": {"method": "r²SCAN+rVV10", "program": "dft", "energy_above_hull_meV_per_atom": 56, "magnetic_order": "none"}, "notes_on_the_results": {"notes": ["By Löwdin's projections, Cl1's p orbital along the axis of Vzz holds 1.82 electrons, and the two across it 1.83 each on average; Cl2's p orbital along the axis of Vzz holds 1.84 electrons, and the two across it 1.82 each on average. These counts move charge from anions to cations, so they compare only between sites with like neighbours, and to about 0.03 electron. In our tests an imbalance of under 0.2 electron followed the gradient poorly.", "The remaining notes are on the crystal's structure and ground state.", "The crystal's relaxation moved far from the starting structure."]}, "run_times": {"this_property": ["r²SCAN+rVV10 single point with electric field gradients (22 atoms, 40 k-points): 28 s on 16 vCPUs (Intel Xeon).", "r²SCAN+rVV10 single point (22 atoms, 40 k-points): 42 s on 16 vCPUs (Intel Xeon).", "Together these used 19 vCPU-minutes."]}}